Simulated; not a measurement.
{"formula": "LuPO4", "space_group": "I4_1/amd", "property": "the elastic constants, and the bulk, shear and Young's moduli", "method": {"name": "small strains, starting from the crystal as relaxed in r²SCAN+D4", "program": "our DFT code", "run_in": "r²SCAN+D4", "as_run": ["Our DFT code strained the relaxed crystal, in r²SCAN+D4."], "in_general": "The cell is strained slightly along each independent direction, its atoms are relaxed, and the elastic constants are read from the stresses, in the ground state's own method and magnetic order. The moduli are Hill's means for a dense polycrystal at 0 K. They say how a perfect crystal gives at first, and nothing of when it yields or breaks. Our DFT code, VASP or ABINIT gives the forces and stresses, and our own scripts fit the constants to them. Outside our DFT code they also relax the atoms, and they correct VASP's stress for its cutoff."}, "notes": ["Our DFT code strained the relaxed crystal, in r²SCAN+D4."], "caution": "Some of these results are doubtful; see the notes after them.", "values": {"bulk_modulus_in_GPa": 166, "shear_modulus_in_GPa": 77, "Young's_modulus_in_GPa": 200}, "structure": {"origin_choice": 2, "cell": {"a": 6.776, "c": 5.946}, "sites": [["Lu", "4a", 0, 0.75, 0.125], ["P", "4b", 0, 0.25, 0.375], ["O", "16h", 0, 0.073, 0.2129]], "relaxed_in": "r²SCAN+D4", "starting_structure": "a measured one from the Crystallography Open Database"}, "notes_on_the_results": {"notes": ["Elastic constants in GPa (atoms relaxed under strains of about 1%, x along a and y in the plane of a and b): C₁₁ = 314, C₁₂ = 33.8, C₁₃ = 109, C₃₃ = 402, C₄₄ = 88.1, C₆₆ = 23.6.", "A polycrystal, by Hill's mean: bulk modulus 166 GPa, shear modulus 76.8 GPa, Young's modulus 200 GPa, Poisson's ratio 0.30. The crystal is so anisotropic that the mean is only a rough guide, since Reuss's and Voigt's bounds put the shear modulus between 61.7 and 91.9 GPa.", "A scan of these strained cells with the program dftd4 found no sharp step in D4."]}, "run_times": {"this_calculation": ["Our DFT code, r²SCAN+D4 relaxation in a fixed cell for the elastic constants, 2 runs (12 atoms, 5×5×5 k-mesh, 5 steps): 11 to 12 s each on 16 vCPUs (AMD EPYC).", "Our DFT code, r²SCAN+D4 relaxation in a fixed cell for the elastic constants, 3 runs (12 atoms, 5×5×5 k-mesh): from 5 s (1 step) to 11 s (4 steps) on 4 vCPUs (AMD EPYC), summing to 27 s.", "dftd4, D4 dispersion coefficients under strain (12 atoms): 2 s on 4 vCPUs (AMD EPYC).", "Together these used 8.1 vCPU-minutes."]}}